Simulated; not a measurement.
{"formula": "LiClO4", "space_group": "Pnma", "property": "the formation energy and the cohesive energy", "method": {"name": "the RPA on formation and cohesion, starting from the crystal as relaxed in r²SCAN", "program": "VASP 6.6.1", "as_run": ["VASP calculated the energy by the RPA, with exact exchange, on r²SCAN's orbitals, for the structure that r²SCAN relaxed, and moved no atom."], "by_quantity": ["formation energy, cohesive energy: RPA"], "in_general": "Exact exchange plus correlation in the random-phase approximation (RPA), on r²SCAN's orbitals, for the relaxed crystal, its elements and most free atoms, without vibrations. It takes metals and magnets. In our tests it missed 41 measured formation enthalpies by 0.05 eV per atom on average, and r²SCAN by 0.07. Twelve light insulators' cohesive energies were 0.1 to 0.4 eV per atom below the measurements in Goldzak et al. (2022). VASP gives the exchange and correlation energies. In a second check, our DFT code repeats them for the crystal and most elements, but no free atom. Our own scripts combine and extrapolate runs with several cutoffs, k-meshes, boxes and frozen cores.", "caveats": ["In our tests the RPA bound most nonmagnetic oxides and fluorides too weakly, usually by under 0.1 eV per atom, and at worst by about 0.2.", "The error is judged from the changes with the k-mesh and from tests against a second program. The cohesive energy's error also has an allowance for the free atoms, which is largest, and partly a guess, for an open d shell. Both errors leave out the RPA's own error.", "The RPA's orbitals, r²SCAN's and not PBEsol's, were chosen here partly because they matched measured energies and volumes slightly better, in tests that may have included this crystal."]}, "notes": ["VASP calculated the energy by the RPA, with exact exchange, on r²SCAN's orbitals, for the structure that r²SCAN relaxed, and moved no atom.", "The error is judged from the changes with the k-mesh and from tests against a second program. The cohesive energy's error also has an allowance for the free atoms, which is largest, and partly a guess, for an open d shell. Both errors leave out the RPA's own error. Between two forms of one formula the elements cancel, which usually leaves an error of 0.01 to 0.025 eV per atom. The calculations went as far as 12 k-points for LiClO₄, with reduced cutoffs on the finest mesh."], "values": {"formation_energy_by_the_RPA_in_eV_per_atom": -0.55, "cohesive_energy_by_the_RPA_in_eV_per_atom": 2.62}, "structure": {"cell": {"a": 8.653, "b": 6.776, "c": 4.826}, "sites": [["Li", "4a", 0, 0, 0], ["Cl", "4c", 0.1823, 0.25, 0.4642], ["O", "4c", 0.1301, 0.25, 0.7487], ["O", "4c", 0.3508, 0.25, 0.4545], ["O", "8d", 0.128, 0.0746, 0.3274]], "relaxed_in": "r²SCAN", "starting_structure": "a measured one from the Crystallography Open Database"}, "notes_on_the_results": {"notes": ["Formation energy by the RPA: −0.55 ± 0.03 eV per atom, from bcc Li (space group Im-3m), Cl₂ molecules and O₂ molecules, whose energies were found beforehand. Solid Li is as r²SCAN+rVV10 relaxed it.", "r²SCAN itself gives a formation energy of −0.646 eV per atom. In our tests the RPA bound most nonmagnetic oxides and fluorides too weakly, usually by under 0.1 eV per atom, and at worst by about 0.2.", "Cohesive energy by the RPA: 2.62 ± 0.05 eV per atom, from free atoms, without zero-point motion. For comparison, it gives 1.43 for bcc Li, 1.16 for Cl₂ molecules and 2.46 for O₂ molecules, in eV per atom.", "r²SCAN itself gives a cohesive energy of 3.02 eV per atom. On the same structure as the RPA, exact exchange alone gives 0.6 eV per atom."], "on_the_method": {"uncertainty_of_the_calculation": {"formation energy": "0.03 eV per atom", "cohesive energy": "0.05 eV per atom"}}}, "run_times": {"this_calculation": ["Choice of k-meshes: 2 s on 4 vCPUs (AMD EPYC).", "VASP, r²SCAN ground state, 4 runs (24 atoms): from 29 s (2 k-points) to 13 min (432 k-points) on 16 vCPUs, summing to 16 min.", "VASP, RPA@r²SCAN total energy with its ground state (24 atoms, 2 k-points, 540 eV cutoff, all bands, 360 eV response cutoff): 62 min on 32 vCPUs (AMD EPYC).", "VASP, RPA@r²SCAN total energy at reduced cutoffs with its ground state (24 atoms, 2 k-points, 400 eV cutoff, bands to 220 eV, 150 eV response cutoff): 6.4 min on 16 vCPUs (AMD EPYC).", "VASP, RPA@r²SCAN total energy at reduced cutoffs with its ground state, 2 runs (24 atoms, 400 eV cutoff, bands to 220 eV, 150 eV response cutoff): 11 min (6 k-points) and 27 min (12 k-points) on 32 vCPUs (Intel Xeon).", "Together these used 59 vCPU-hours."]}}